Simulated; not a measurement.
{"formula": "La2PdZrS5", "space_group": "Cmc2_1", "property": "relaxed structure and formation energy", "method": {"name": "r²SCAN", "program": "dft", "known_error": "On compounds other than oxides and halides in our tests, it missed measured formation enthalpies by 0.06 eV per atom and volumes by 1.6% on average. Its competing phases and elements may have used any of our builds. Put on one zero, their energies agreed within 0.13 meV per atom in nine of ten, but about one magnetic run in fifty ended in another state."}, "notes": ["A learned potential took the relaxation's first steps, and DFT finished it. No distortion of lower symmetry was looked for, except any that an order of spins or orbitals brings, so the crystal may be unstable against one.", "The hull is built from a list of measured and predicted phases of these elements, in the same method. Most of those were relaxed by a learned potential and then loosely by DFT, which in a few left the potential's cell as it was.", "In our tests the cohesive energies of 22 transition metals missed by 0.4 eV per atom on average, and a compound carries its elements' errors in proportion.", "A label such as La1 counts that element's sites, in the structure's order.", "Our list of phases has no other structure of this formula, so none was compared."], "caution": "Some of these results are doubtful; see the notes after them.", "structure": {"cell": {"a": 3.912, "b": 16.818, "c": 11.82}, "sites": [["La", "4a", 0, 0.1119, 0], ["La", "4a", 0, 0.1231, 0.3749], ["Pd", "4a", 0, 0.428, 0.2531], ["Zr", "4a", 0, 0.1871, 0.6805], ["S", "4a", 0, 0.0443, 0.6354], ["S", "4a", 0, 0.2912, 0.0282], ["S", "4a", 0, 0.2993, 0.3331], ["S", "4a", 0, 0.349, 0.6839], ["S", "4a", 0, 0.4959, 0.9239]], "relaxed_in": "r²SCAN", "before_relaxation": {"source": "a calculated one from the Alexandria database", "space_group": "Cmc2_1", "cell": {"a": 3.907, "b": 16.842, "c": 11.8}, "sites": [["La", "4a", 0, 0.1127, 0], ["La", "4a", 0, 0.1229, 0.3752], ["Pd", "4a", 0, 0.4299, 0.2547], ["Zr", "4a", 0, 0.1871, 0.6808], ["S", "4a", 0, 0.0431, 0.6356], ["S", "4a", 0, 0.2917, 0.0275], ["S", "4a", 0, 0.2997, 0.3349], ["S", "4a", 0, 0.3488, 0.6846], ["S", "4a", 0, 0.4956, 0.9276]]}}, "values": {"formation_energy_eV_per_atom": -1.974, "energy_above_hull_meV_per_atom": 72, "cohesive_energy_eV_per_atom": 5.58, "band_gap_eV": 0.0, "states_at_fermi_level_per_eV_per_atom": 0.06, "unenhanced_sommerfeld_coefficient_mJ_per_K2_per_mol_of_atoms": 0.14, "density_g_per_cm3": 5.43, "volume_Å3_per_atom": 21.6, "magnetic_order": "none", "dimensions_of_bonding": 3, "is_polar": true, "nearest_neighbours_Å": {"Pd–S": 2.36, "Zr–S": 2.46, "La–S": 2.86}, "neighbours": {"La1 and La2": "8 S at 2.86 to 3.35 Å [more S from 3.99 Å]", "Pd": "4 S (1 at 2.36, 1 at 2.39 and 2 at 2.45 Å) and 2 Zr at 2.88 Å [PdS₄ tetrahedron, angles 99 to 114°]", "Zr": "6 S at 2.46 to 2.72 Å and 2 Pd at 2.88 Å [ZrS₆ octahedron, uneven bonds, angles 83 to 103°]", "S1": "2 Pd at 2.45 Å, 1 Zr at 2.46 Å and 2 La at 3.08 and 3.35 Å", "S2": "2 Zr at 2.68 Å (94° apart) and 3 La at 3.03 Å", "S3": "1 Pd at 2.36 Å, 2 Zr at 2.67 Å and 3 La (1 at 3.01 and 2 at 3.15 Å)", "S4": "1 Zr at 2.72 Å and 4 La (2 at 3.00 and 2 at 3.02 Å)", "S5": "1 Pd at 2.39 Å and 4 La (2 at 2.86 and 2 at 2.91 Å)"}, "shortest_distances_of_other_pairs_Å": {"La–Pd": 3.58, "La–Zr": 3.77, "La–La": 3.91, "Pd–Pd": 3.91, "Zr–Zr": 3.91}, "lowest_mixture_of_other_formulas": [{"formula": "La2ZrS5", "space_group": "Pnma", "share_of_atoms": 0.803, "formation_energy_eV_per_atom": -2.297, "structure_is_from": "the Materials Project"}, {"formula": "ZrPd8", "space_group": "I4/mmm", "share_of_atoms": 0.096, "formation_energy_eV_per_atom": -0.439, "structure_is_by_analogy": true}, {"formula": "LaPd3S4", "space_group": "Pm-3n", "share_of_atoms": 0.068, "formation_energy_eV_per_atom": -1.123, "structure_is_from": "the Materials Project"}, {"formula": "La2S3", "space_group": "Pnma", "share_of_atoms": 0.032, "formation_energy_eV_per_atom": -2.517, "structure_is_from": "the Materials Project"}], "energy_above_that_mixture_meV_per_atom": 72}, "notes_on_the_results": {"notes": ["The states at the Fermi level are averaged over about 0.1 eV. Its bands overlap so little that this average may be what gives it most of them, so they and the Sommerfeld coefficient are only rough.", "Through its 8 S, La1 shares faces with 3 La, edges with 3 La, 2 Pd and 3 Zr, and corners with 4 La, 2 Pd and 3 Zr. Through its 8 S, La2 shares faces with 3 La and 1 Zr, edges with 3 La and 2 Zr, and corners with 4 La, 5 Pd and 2 Zr. Through its 4 S, Pd shares edges with 2 La and 2 Zr, and corners with 7 La and 2 Pd (Pd–S–Pd 106°). Through its 6 S, Zr shares a face with 1 La, edges with 5 La, 2 Pd and 2 Zr, and corners with 5 La.", "The formation energy is relative to double hcp La, fcc Pd (ferromagnetic in r²SCAN, unlike the real metal; the moments lower that metal by about 10 meV per Pd atom), ω-Zr (lower in r²SCAN than its usual form) and orthorhombic S₈.", "No lower state came from starting with parallel spins.", "It has no gap, as the valence and conduction bands overlap, by at least 0.07 eV.", "Its bands, in r²SCAN, touch or overlap only slightly, and that functional can close a real gap."]}, "run_times": {"relaxation_and_ground_state": ["The learned potential PET-MAD, first guess at the structure, which DFT may not use (18 atoms): 14 s on 4 vCPUs (AMD EPYC).", "r²SCAN single point, 2 runs (18 atoms): 34 s (120 k-points, light settings) and 53 s (24 k-points, spin-polarised) on 4 vCPUs (Intel Xeon).", "r²SCAN single point, 3 runs (18 atoms): from 16 s (120 k-points, spin-polarised, light settings) to 22 s (240 k-points) on 16 vCPUs, summing to 58 s.", "r²SCAN relaxation (18 atoms, 120 k-points, 7 steps): 28 s on 16 vCPUs (AMD EPYC).", "r²SCAN single point with band energies, 4 runs (18 atoms, 120 k-points): from 18 s (bands at 40 k-points) to 50 s (bands at 363 k-points) on 16 vCPUs (AMD EPYC), summing to 2.1 min.", "Together these used 63 vCPU-minutes."]}}